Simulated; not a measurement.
{"series": "Capture at the levels of Al_Si–Cl_C in 4H-SiC", "what_changes": "the charge", "about": "These values are gathered from the members' own records, and the series may have further members that aren't given here. A pair of members is compared in the methods that have both. The methods disagree on it if two put it in opposite orders, each by more than any stated margin, and it's otherwise too close to tell if one is within that margin. Signs are counted likewise. A percentage is null where the mean size is within the margin. Agreement between methods doesn't show that they're right.", "quantities": [{"quantity": "the level above the valence band, in eV", "methods_and_checks": ["DFT, in supercells of 120 to 224 sites, with the screened hybrid HSE06, r²SCAN with 1/ε∞ of exact exchange (DD-r²SCAN), the middle-range hybrid HISS and plain r²SCAN. Each has its own band edges and its own curves, along the line between the two charges' minima. A small v is a vacancy. HSE06's levels passed their lab check, missing 55 measured ones, mostly in Si, Ge and GaN, by 0.13 eV on average (10% of the gap), while HISS's and r²SCAN's failed it. HSE06's differences within a host missed by 0.14 eV, nearly their own mean size, its only three in oxides were about 0.4 eV too shallow, and no gate oxide or silicon nitride was checked."], "members": [{"member": "(+2/+1)", "note": "It lies on the hexagonal site of C and the hexagonal site of Si. Its own record has further notes.", "DD-r²SCAN": 2.21, "HISS": 2.49, "r²SCAN": 1.64}, {"member": "(+1/0)", "note": "It lies on the hexagonal site of C and the hexagonal site of Si. Its own record has further notes.", "HSE06": 2.5, "DD-r²SCAN": 2.68, "HISS": 2.91, "r²SCAN": 2.07}, {"member": "(0/-1)", "note": "It lies on the hexagonal site of C and the quasi-cubic site of Si. Its own record has further notes.", "HSE06": 2.89, "DD-r²SCAN": 2.96, "HISS": 3.25, "r²SCAN": 2.4}, {"member": "(-1/-2)", "note": "It lies on the hexagonal site of C and the quasi-cubic site of Si. Its own record has further notes. It's outside the gap in r²SCAN.", "HSE06": 3.11, "DD-r²SCAN": 3.29, "HISS": 3.51, "r²SCAN": 2.7}]}, {"quantity": "the mean of the two charges' relaxation energies, in eV", "methods_and_checks": ["DFT, in supercells of 120 to 224 sites, with the screened hybrid HSE06, r²SCAN with 1/ε∞ of exact exchange (DD-r²SCAN), the middle-range hybrid HISS and plain r²SCAN. Each has its own band edges and its own curves, along the line between the two charges' minima. A small v is a vacancy. These missed their lab check: 20 in HSE06, mostly in GaN, were too large by 0.17 eV on average (53% of their mean), as an offset and not a factor, though changes within a host were good to 28%."], "members": [{"member": "(+2/+1)", "note": "It lies on the hexagonal site of C and the hexagonal site of Si. Its own record has further notes.", "HSE06": 0.46, "DD-r²SCAN": 0.57, "HISS": 0.59, "r²SCAN": 0.48}, {"member": "(+1/0)", "note": "It lies on the hexagonal site of C and the hexagonal site of Si. Its own record has further notes.", "HSE06": 0.38, "DD-r²SCAN": 0.44, "HISS": 0.49, "r²SCAN": 0.34}, {"member": "(0/-1)", "note": "It lies on the hexagonal site of C and the quasi-cubic site of Si. Its own record has further notes.", "HSE06": 0.62, "DD-r²SCAN": 0.71, "HISS": 0.74, "r²SCAN": 0.6}, {"member": "(-1/-2)", "note": "It lies on the hexagonal site of C and the quasi-cubic site of Si. Its own record has further notes.", "HSE06": 0.5, "HISS": 0.59, "r²SCAN": 0.46}]}, {"quantity": "the classical barrier to capturing an electron, in eV, where the level is in the gap and the curves give one under 2.5", "methods_and_checks": ["DFT, in supercells of 120 to 224 sites, with the screened hybrid HSE06, r²SCAN with 1/ε∞ of exact exchange (DD-r²SCAN), the middle-range hybrid HISS and plain r²SCAN. Each has its own band edges and its own curves, along the line between the two charges' minima. A small v is a vacancy. These missed their lab check: half of 16 in HSE06 were 0.12 to 2.3 eV where the measured activation energy is under 0.09, so a high one doesn't show that the real capture is slow."], "members": [{"member": "(+2/+1)", "note": "It lies on the hexagonal site of C and the hexagonal site of Si. Its own record has further notes. HSE06's is not found, as the level stops moving. In HSE06 the carrier moves to other atoms on the way to the conduction band, and the curves follow it."}, {"member": "(+1/0)", "note": "It lies on the hexagonal site of C and the hexagonal site of Si. Its own record has further notes. HSE06's is not found, as the level stops moving."}, {"member": "(0/-1)", "note": "It lies on the hexagonal site of C and the quasi-cubic site of Si. Its own record has further notes.", "HSE06": 0.05, "DD-r²SCAN": 0.01, "HISS": 0.03, "r²SCAN": 0.07}, {"member": "(-1/-2)", "note": "It lies on the hexagonal site of C and the quasi-cubic site of Si. Its own record has further notes.", "DD-r²SCAN": 0.05, "HISS": 0.07}]}, {"quantity": "the classical barrier to capturing a hole, in eV, where the level is in the gap and the curves give one under 2.5", "methods_and_checks": ["DFT, in supercells of 120 to 224 sites, with the screened hybrid HSE06, r²SCAN with 1/ε∞ of exact exchange (DD-r²SCAN), the middle-range hybrid HISS and plain r²SCAN. Each has its own band edges and its own curves, along the line between the two charges' minima. A small v is a vacancy. These missed their lab check: half of 16 in HSE06 were 0.12 to 2.3 eV where the measured activation energy is under 0.09, so a high one doesn't show that the real capture is slow."], "members": [{"member": "(+2/+1)", "note": "It lies on the hexagonal site of C and the hexagonal site of Si. Its own record has further notes."}, {"member": "(+1/0)", "note": "It lies on the hexagonal site of C and the hexagonal site of Si. Its own record has further notes. HSE06's, DD-r²SCAN's, HISS's and r²SCAN's rest on an extended curve."}, {"member": "(0/-1)", "note": "It lies on the hexagonal site of C and the quasi-cubic site of Si. Its own record has further notes. HSE06's is not found, as the level stops moving."}, {"member": "(-1/-2)", "note": "It lies on the hexagonal site of C and the quasi-cubic site of Si. Its own record has further notes. HSE06's is over 2.5."}]}]}